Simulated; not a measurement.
{"material": "A free film of polar orthorhombic (Pca2₁) ZrO2 with (110) faces, 8 layers of cations thick, at its crystal's own lattice, with 1 × (3 O replaced by 2 N) on each face of the cell", "series": ["A free film of polar orthorhombic (Pca2₁) ZrO2 with (110) faces, 8 layers of cations thick, at its crystal's own lattice, with both faces ended alike. What changes is the ending.", "A free film of a compound in the phase polar orthorhombic (Pca2₁) with (110) faces, 8 layers of cations thick, at its crystal's own lattice, with 1 × (3 O replaced by 2 N) on each face of the cell. What changes is the compound.", "A free film of ZrO2 with faces that come from the fluorite cube's {110}, 8 layers of cations thick, at its crystal's own lattice, with 1 × (3 O replaced by 2 N) on each face of the cell. What changes is the phase and its face."], "method": "Plane-wave PAW DFT in VASP 6.6.1, with static nuclei and a 600 eV cutoff, on a neutral periodic film of Zr16O26N4 with 14 Å of vacuum and a dipole correction. It was cut from the crystal's r²SCAN+rVV10 structure (indexed on a cell of 5.273, 5.062 and 5.085 Å at 90.0°, 90.0° and 90.0°), with a face of 5.085 × 7.310 Å at 90.0°. Energies are on a 2×1 k-mesh that is shifted off Γ. Levels are on a 2×2 one with Γ, which can miss a band's edge, and so are HSE06's energies, as differences from r²SCAN+rVV10's. One-shot HSE06 is HSE06's energy and levels on r²SCAN+rVV10's orbitals, without self-consistency. There is no vibrational energy, substrate or electrode. The learned potential PET-MAD, with an electrostatic term of ours, relaxed 604 arrangements of a face on 1 cut of the crystal, with the inside held, and then 41 whole films. It also relaxed 3 starts made from the forms that like films take at another thickness or strain, in a smaller cell or in a like compound. This film comes from such a start. With steps from PET-MAD, r²SCAN+rVV10 relaxed 6 structures, and this is the lowest that keeps the phase. The others ended +0.04, +0.08, +0.09, +0.16 and +0.25 eV from it. No larger cell was searched, and no other phase unless this film or a like one fell into it. Every atom was free, with no symmetry. The other functionals' values are single points on that structure and on its crystal's. By our own marks, a film keeps its phase if at most a twentieth of its middle layers' bonds break, as few are new, and as vectors they lie within 0.35 Å of the crystal's on average. A bond that moves by over 1.2 Å counts as broken.", "known_errors": ["We have no measured energy for this sort of ending.", "The crystals' ionisation energies in HSE06, one-shot or self-consistent, against 9 from photoemission on oxides and GaN: 7% off on average (our mark is 10%), and 3 are too large in size; the changes between them are 71% off (mark 50%), and 24 of 27 go the right way. This missed our marks.", "A search with twice the effort, from another seed, found a lower form, by over 0.02 J/m², in 3 of 34 films with an ending or moved ions that keep their phase. The largest gain was 0.09 J/m², or 8% of their mean surface energy.", "The records give the forms so found, but a film with no such start may have missed as much.", "In PBEsol, Quantum ESPRESSO's energies for each area differ from VASP's by 1.1% on average, in 82 of our bare films.", "On average over the 319 of our bare ZrO2 films that had both, one-shot HSE06 differs from self-consistent HSE06 by 0.2% in the energy for each area, +0.05 eV (+0.6%) in the ionisation energy and +0.12 eV (+2.4%) in the gap."], "thickness_at_the_crystal's_density_nm": 1.46, "r²SCAN+rVV10_phase": "Of the 78 bonds that its middle has as cut, it has broken 0, and it has made 2 new. As vectors they lie 0.21 Å from the crystal's. The coordination there is 6.6. So it keeps its phase.", "energies": {"about": "The film's energy over that of its crystal and the gases, for the area of its two faces, so it's their mean. The cell takes up 4 NH3 and gives off 6 H2O, as free molecules at 0 K.", "surface_energy_J_per_m2": {"r²SCAN+rVV10": 3.861, "r²SCAN": 3.581, "PBEsol": 3.259, "LDA": 3.659, "one-shot HSE06": 3.275, "HSE06": 3.277, "spread_as_percent_of_the_main_value": 16}, "the_compound's_usual_phase": "monoclinic (P2₁/c)", "the_film's_energy_over_that_phase's_crystal_and_the_gases_meV_per_cation": {"r²SCAN+rVV10": 1154.4, "r²SCAN": 1088.4, "PBEsol": 997.5, "LDA": 1101.1, "one-shot HSE06": 1012.0, "HSE06": 1012.8}, "its_own_crystal's_part_of_that_meV_per_cation": {"r²SCAN+rVV10": 34.8, "r²SCAN": 50.0, "PBEsol": 52.3, "LDA": 40.1, "one-shot HSE06": 62.4, "HSE06": 62.7}, "coverage": "2.69 × (3 O replaced by 2 N) per nm²", "energy_of_the_change_from_the_bare_film_eV": {"for": "each (3 O replaced by 2 N)", "r²SCAN+rVV10": 4.584, "r²SCAN": 4.471, "PBEsol": 4.02, "LDA": 4.492, "one-shot HSE06": 4.044, "HSE06": 4.053, "methods_agree_on_the_sign": "yes"}}, "r²SCAN+rVV10_stress": {"about": "The film's stress beyond its crystal's, as the mean of its two faces. It's positive where a face would shrink, and x is along the cell's first axis.", "surface_stress_N_per_m": {"xx": -3.29, "yy": 2.98, "xy": 0.0}}, "r²SCAN+rVV10_polarisation": {"cations'_mean_shift_against_the_anions_along_x_y_and_the_normal_A": {"in_the_crystal": [-0.289, 0.0, 0.0], "in_the_film's_middle": [-0.234, 0.0, 0.0]}, "about_that_shift": "The film's is the crystal's, plus the mean change in each middle cation's offset from the centre of the 8 anions that are its nearest in the unstrained crystal.", "that_shift_in_the_middle_along_the_crystal's_as_percent_of_it": 81}, "levels_eV": {"the_top's_vacuum_over_the_bottom's": {"r²SCAN+rVV10": 0.0, "r²SCAN": 0.0, "PBEsol": 0.0, "LDA": 0.0, "HSE06": 0.0}, "about_the_edges": "Against the vacuum beside each face. The film's own edges are its last filled and first empty levels, wherever in the film they lie. The crystal's edges are those of the bulk, placed by the mean potential at the middle layers' cations, so they leave out surface states and confinement.", "the_film's_own_edges": {"r²SCAN+rVV10": {"top": {"ionisation_energy": 5.21, "electron_affinity": 1.34}, "bottom": {"ionisation_energy": 5.21, "electron_affinity": 1.34}, "gap": 3.87}, "one-shot HSE06": {"top": {"ionisation_energy": 5.8, "electron_affinity": 1.09}, "bottom": {"ionisation_energy": 5.8, "electron_affinity": 1.09}, "gap": 4.71}, "HSE06": {"top": {"ionisation_energy": 5.7, "electron_affinity": 1.11}, "bottom": {"ionisation_energy": 5.7, "electron_affinity": 1.11}, "gap": 4.58}}, "the_crystal's_edges": {"r²SCAN+rVV10": {"top": {"ionisation_energy": 5.56, "electron_affinity": 1.18}, "bottom": {"ionisation_energy": 5.56, "electron_affinity": 1.18}, "gap": 4.38}, "one-shot HSE06": {"top": {"ionisation_energy": 6.31, "electron_affinity": 0.7}, "bottom": {"ionisation_energy": 6.31, "electron_affinity": 0.7}, "gap": 5.61}, "HSE06": {"top": {"ionisation_energy": 6.17, "electron_affinity": 0.66}, "bottom": {"ionisation_energy": 6.17, "electron_affinity": 0.66}, "gap": 5.5}}, "change_in_the_crystal's_ionisation_energy_from_the_bare_film_as_the_faces'_mean": {"r²SCAN+rVV10": -0.55, "one-shot HSE06": -0.54, "HSE06": -0.61, "methods_agree_on_the_sign": "yes"}}, "r²SCAN+rVV10_structure": {"about": "Coordinations are Hoppe's effective ones, with their weighted bond lengths. An anion's charge is Bader's, with its hydrogens'. A face's anions are those down to 1.2 Å under its outer layer of cations.", "space_group_within_0.05_A": "P2_1", "its_cut_leaves_two_like_faces": true, "the_crystal": {"coordination": 6.8, "bond_A": 2.148, "bader_charge_e": 2.68, "anions": ["4 O on 3 cations at 2.12 Å, -1.33 e", "4 O on 4 cations at 2.19 Å, -1.35 e"]}, "layers_of_cations_from_the_top": {"coordination": [4.7, 6.0, 6.7, 6.6, 6.6, 6.7, 6.0, 4.7], "bond_A": [2.058, 2.153, 2.162, 2.14, 2.14, 2.162, 2.153, 2.058], "bader_charge_e": [2.45, 2.58, 2.65, 2.68, 2.68, 2.65, 2.58, 2.45]}, "spacings_between_them_A": [1.442, 2.025, 1.647, 2.026, 1.647, 2.027, 1.44], "their_changes_from_the_crystal's_percent": [-9.9, -1.3, 2.9, -1.2, 2.9, -1.2, -10.0], "each_face's_anions_and_any_foreign_ones_inside": {"top": ["4 O on 3 cations at 2.15 Å, -1.34 e"], "bottom": ["4 O on 3 cations at 2.15 Å, -1.34 e"], "inside": ["4 N on 4 cations at 2.17 Å, -1.64 e"]}, "cell_A": [[5.085, 0.0, 0.0], [0.0, 7.31, 0.0], [0.0, 0.0, 27.3]], "fractional_positions": {"O": "0.4776 0.5166 0.7438; 0.5613 0.0205 0.7337; 0.9581 0.5070 0.7305; 0.0651 0.8321 0.7023; 0.9896 0.2275 0.6701; 0.0682 0.5819 0.6109; 0.5281 0.0126 0.6046; 0.0283 0.9722 0.6023; 0.5979 0.4878 0.5770; 0.1117 0.2787 0.5581; 0.5031 0.7807 0.5313; 0.6137 0.1674 0.5274; 0.0034 0.7541 0.5261; 0.5035 0.4907 0.4740; 0.1139 0.0773 0.4726; 0.0031 0.4640 0.4687; 0.6120 0.9660 0.4419; 0.0978 0.7569 0.4229; 0.5282 0.2726 0.3978; 0.0279 0.2321 0.3954; 0.5683 0.6628 0.3891; 0.4896 0.0180 0.3299; 0.5656 0.4123 0.2975; 0.4584 0.7375 0.2696; 0.0604 0.2239 0.2664; 0.9784 0.7281 0.2562", "Zr": "0.7108 0.7477 0.7264; 0.7015 0.2878 0.7224; 0.2380 0.5248 0.6778; 0.2921 0.0171 0.6655; 0.7641 0.2457 0.6006; 0.7490 0.7538 0.5944; 0.2587 0.0116 0.5386; 0.2530 0.5251 0.5356; 0.7530 0.7195 0.4644; 0.7586 0.2331 0.4614; 0.2490 0.4909 0.4057; 0.2642 0.9991 0.3995; 0.7923 0.2276 0.3344; 0.7385 0.7196 0.3222; 0.2021 0.9569 0.2776; 0.2110 0.4966 0.2735", "N": "0.4844 0.2955 0.6630; 0.5370 0.7334 0.6622; 0.0373 0.5108 0.3378; 0.9848 0.9487 0.3371"}}, "run_times": ["a crystal's r²SCAN+rVV10 relaxation in VASP, with steps from PET-MAD, 10 runs (12 to 24 atoms): 274 to 1,537 s each on 16 vCPUs (AMD EPYC, Intel Xeon).", "a search of the faces with the learned potential PET-MAD, 5 runs (46 to 48 atoms): 100 to 371 s each on 16 vCPUs (AMD EPYC, Intel Xeon).", "a film's r²SCAN+rVV10 relaxation in VASP, with steps from PET-MAD, 7 runs (46 to 48 atoms): 274 to 449 s each on 16 vCPUs (AMD EPYC, Intel Xeon).", "relaxations with the learned potential PET-MAD, 5 runs (46 to 48 atoms): 31 to 105 s each on 8 vCPUs (AMD EPYC, Intel Xeon).", "a film's single points in VASP, in r²SCAN+rVV10, r²SCAN, PBEsol and the LDA, with Bader's charges by critic2, 2 runs (46 to 48 atoms): 637 to 791 s each on 16 vCPUs (AMD EPYC, Intel Xeon).", "a film's one-shot HSE06 single point in VASP, after one in r²SCAN+rVV10, 2 runs (46 to 48 atoms): 713 to 756 s each on 16 vCPUs (AMD EPYC).", "a film's HSE06 single point in VASP, after one in r²SCAN+rVV10, 2 runs (46 to 48 atoms): 3,651 to 4,068 s each on 32 vCPUs (AMD EPYC, Intel Xeon).", "a crystal's single points in VASP, in r²SCAN+rVV10, r²SCAN, PBEsol and the LDA, with Bader's charges by critic2 (12 atoms): 159 s on 8 vCPUs (AMD EPYC).", "a crystal's one-shot HSE06 single point in VASP, after one in r²SCAN+rVV10, 3 runs (12 atoms): 171 to 278 s each on 8 vCPUs (AMD EPYC).", "a crystal's HSE06 single point in VASP, after one in r²SCAN+rVV10, 3 runs (12 atoms): 888 to 1,197 s each on 32 vCPUs (AMD EPYC).", "a crystal's single points in VASP, in r²SCAN+rVV10, r²SCAN, PBEsol and the LDA, with Bader's charges by critic2, 2 runs (12 atoms): 179 to 240 s each on 16 vCPUs (AMD EPYC).", "a crystal's r²SCAN+rVV10 relaxation in VASP, with steps from PET-MAD, 2 runs (12 atoms): 330 to 446 s each on 8 vCPUs (Intel Xeon).", "a molecule's r²SCAN+rVV10 relaxation in VASP, and its single points in the other functionals, 2 runs (3 to 4 atoms): 344 to 457 s each on 16 vCPUs (AMD EPYC, Intel Xeon)."]}